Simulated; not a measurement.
{"material": "amorphous Sn₅₀Si₃₀Ge₂₀ oxide", "nominal_atomic_percent": {"Ge": 6.67, "O": 66.67, "Si": 10.0, "Sn": 16.67}, "how_its_cells_were_made": "The learned potential PET-MAD-S 1.6 cooled 6 melts of about 100 atoms (starting temperature 3600 to 4100 K) at 80 to 90 K/ps, with its pressure corrected to DFT's, to 45% of their starting temperature, and then to 300 K in a few ps. VASP, in r²SCAN+rVV10 without spin, then relaxed each glass's atoms and volume at 0 K. Springs kept the hot anions from pairing. So fast a quench leaves more disorder than a real glass has, and the composition may really crystallise or unmix.", "cell": "Number 2 of 6. One cell's values scatter about the glass's.", "atoms_in_the_cell": {"Ge": 7, "O": 68, "Si": 10, "Sn": 17}, "structure": {"method": "A learned potential's quench, last relaxed in r²SCAN+rVV10 by our DFT code.", "cubic_cell_side_angstrom": 11.186, "positions_angstrom": {"Ge": [[0.9, 7.15, 0.1], [4.46, 4.17, 6.19], [8.28, 5.58, 1.78], [2.27, 8.26, 8.56], [0.17, 1.28, 6.98], [4.62, 9.83, 7.62], [9.72, 0.61, 0.59]], "O": [[10.86, 1.18, 1.75], [2.08, 10.3, 2.3], [3.03, 9.85, 8.35], [8.06, 0.9, 1.26], [1.18, 1.26, 3.89], [8.72, 9.62, 5.02], [7.51, 9.47, 11.09], [9.39, 7.45, 6.21], [1.18, 6.3, 9.74], [5.89, 9.62, 8.77], [6.04, 6.69, 7.91], [1.08, 5.48, 1.04], [1.82, 8.58, 10.26], [6.69, 2.03, 8.44], [8.19, 7.65, 9.3], [10.17, 8.98, 2.66], [9.59, 1.81, 10.48], [10.49, 5.92, 7.94], [1.81, 7.99, 1.44], [3.22, 2.99, 6.43], [9.45, 2.58, 7.96], [1.74, 3.09, 1.56], [1.43, 4.51, 7.82], [10.04, 10.2, 0.1], [2.35, 3.86, 10.24], [7.35, 7.57, 4.18], [10.53, 5.3, 5.08], [8.25, 4.25, 0.67], [9.53, 0.63, 4.19], [5.79, 3.39, 10.48], [7.78, 7.08, 1.09], [10.79, 4.06, 9.78], [11.15, 2.67, 5.96], [7.71, 4.69, 8.75], [0.53, 1.81, 8.66], [7.96, 5.25, 6.3], [6.22, 9.95, 4.74], [8.41, 2.93, 5.1], [6.09, 3.41, 6.15], [7.64, 0.54, 6.13], [5.66, 1.26, 4.5], [4.03, 1.73, 9.14], [3.63, 4.74, 1.25], [10.43, 3.68, 2.83], [9.69, 6.23, 2.73], [7.55, 9.62, 2.48], [10.14, 0.03, 6.76], [4.96, 10.95, 2.36], [10.39, 7.37, 0.13], [5.54, 6.54, 10.67], [4.83, 9.34, 0.22], [3.55, 7.07, 8.41], [4.25, 5.92, 6.03], [2.41, 0.4, 0.11], [1.14, 8.07, 7.26], [7.52, 5.02, 3.35], [1.69, 0.58, 6.47], [0.83, 7.17, 4.19], [4.78, 4.07, 4.3], [6.13, 2.74, 2.34], [3.55, 1.83, 2.78], [5.07, 0.09, 6.78], [4.63, 8.48, 6.48], [1.95, 4.62, 3.99], [3.42, 11.14, 4.56], [1.05, 9.9, 4.79], [6.03, 1.03, 10.89], [4.51, 4.34, 8.17]], "Si": [[2.2, 4.3, 0.56], [0.41, 5.15, 8.89], [4.62, 7.01, 7.16], [6.17, 0.12, 5.62], [9.07, 11.09, 5.55], [5.56, 1.94, 9.56], [7.49, 9.16, 4.06], [1.83, 0.11, 4.92], [4.42, 0.68, 3.53], [10.35, 2.58, 9.28]], "Sn": [[3.37, 3.82, 2.97], [0.84, 8.89, 3.12], [8.67, 6.19, 4.67], [10.43, 2.34, 4.18], [2.82, 3.16, 8.42], [6.69, 3.29, 4.14], [7.79, 3.25, 7.19], [2.88, 9.7, 0.49], [0.31, 5.33, 3.2], [8.46, 6.45, 7.84], [1.65, 1.1, 1.82], [9.12, 8.64, 1.01], [0.12, 6.83, 6.17], [6.35, 10.58, 1.05], [5.86, 5.13, 9.39], [7.12, 2.62, 0.68], [6.39, 8.2, 10.02]]}}, "density": {"method": "The volume that VASP's r²SCAN+rVV10 gave after the learned potential's quench.", "known_error": "It was 4% from the measured density (root mean square) in 45 oxide glasses and dense films.", "g_per_cm3": 4.62}, "thermal_conductivity": {"method": "Calculated by the harmonic theory of Allen and Feldman, in r²SCAN+rVV10 without spin, by our plane-wave PAW DFT code. That relaxed the cell's atoms again at its volume, to 0.003 eV/Å, and found its force constants by perturbation theory, at 500 eV and Γ. They were interpolated to 4×4×4 wavevectors, with the long-ranged forces of the Born charges. A mode's diffusivity sums its couplings to the others by the heat flux, and we gave that sum's delta function a Gaussian's standard deviation of 1.2 meV, which is four spacings of the lower half of the modes. The modes have Bose–Einstein statistics, and the structure is frozen at every temperature. Anharmonicity, the long free paths of sound waves, any electrons' heat and a film's interfaces are left out.", "known_error": "It usually reads low, and it failed its check on films. For about 55 bulk oxide glasses at room temperature, it gave a median 0.8 of the measured value, and 0.65 to 1.1 for eight in ten. About a quarter of those were measured as diffusivities, which we multiplied by our own heat capacities. For 19 oxide and nitride films the median was 0.8 too, but that range was 0.5 to 1.6, and it predicted the changes between one laboratory's films no better than assuming none. In–Zn and In–Ga–Zn oxides read 0.45 to 0.75, and no oxide of Hf or Zr could be checked. Other temperatures are nearly unchecked, and the cold values can be much lower still, as Si₃N₄'s was at 100 K.", "at_300_k_w_per_m_k": 0.569, "along_x_y_and_z_at_300_k_w_per_m_k": [0.575, 0.546, 0.586], "by_temperature_w_per_m_k": {"100 K": 0.331, "150 K": 0.429, "200 K": 0.493, "250 K": 0.537, "300 K": 0.569, "400 K": 0.611, "500 K": 0.635, "600 K": 0.651}}, "dielectric_response": {"method": "Perturbation theory in r²SCAN+rVV10 by our DFT code, on a shifted 2×2×2 mesh, with the ions' part from the harmonic modes at Γ. One soft mode can dominate that part in a cell.", "known_error": "These weren't themselves checked against measurements. In 356 oxide cells both constants were a median 2% above those of a method in VASP, whose static constant erred by about 25% against measured oxides. That one was 1.6 to 1.8 times too high for five of nine films with much La or Zr, and only 0.4 to 0.6 of the four highest measured constants, those of Nb₂O₅, SrTa₂O₆, LaLuO₃ and a bismuth borate.", "electronic_dielectric_constant": 3.22, "static_dielectric_constant": 9.74, "mean_born_charges_e": {"Ge": 3.45, "O": -1.8, "Si": 3.29, "Sn": 3.86}}, "run_times": ["r²SCAN+rVV10 relaxation, perturbation theory with a field and Allen–Feldman sums in our DFT code (102 atoms): 598 s on 16 vCPUs (AMD EPYC)."]}